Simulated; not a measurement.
{"formula": "MgHfRuIr", "space_group": "F-43m", "property": "Mössbauer parameters", "of": {"nucleus": "99Ru"}, "method": {"name": "r²SCAN", "program": "dft", "known_error": "In our tests its isomer shifts missed 11 measured ones by 0.06 mm/s on average, of a range of 1.9."}, "notes": ["The parameters are for atoms at rest. Velocities are for the γ ray of 89.4 keV.", "The isomer shift is against Ru metal, from the density at the nucleus by a straight line that is fitted to the measured shifts of 11 sites. Four of those are complex ions, which we calculated in salts of our own choice.", "The values leave out spin–orbit coupling."], "structure": {"cell": {"a": 6.334}, "sites": [["Mg", "4a", 0, 0, 0], ["Hf", "4b", 0.5, 0.5, 0.5], ["Ru", "4c", 0.25, 0.25, 0.25], ["Ir", "4d", 0.75, 0.75, 0.75]], "relaxed_in": "r²SCAN", "starting_structure": "a calculated one from the Alexandria database"}, "values": {"sites": {"Ru": {"isomer_shift_mm_per_s": -0.33, "quadrupole_coupling_mm_per_s": 0}}}, "ground_state": {"method": "r²SCAN", "program": "dft", "energy_above_hull_meV_per_atom": 28, "magnetic_order": "none"}, "notes_on_the_results": {"notes": ["By Löwdin's projections, Ru's d orbitals hold 7.71 electrons. These counts move charge from anions to cations, so they compare only between sites with like neighbours, and to about 0.03 electron."]}, "run_times": {"this_property": ["r²SCAN single point with electric field gradients, 2 runs (4 atoms): 22 s (18×18×18 k-mesh) and 45 s (25×25×25 k-mesh) on 4 vCPUs (AMD EPYC).", "r²SCAN single point (4 atoms, 15×15×15 k-mesh): 18 s on 4 vCPUs (AMD EPYC).", "Together these used 5.7 vCPU-minutes."]}}